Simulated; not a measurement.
{"property": "binding of a point defect to a dislocation", "host": "GaP", "host_structure": "zinc-blende", "dislocation": "Lomer edge dislocation", "burgers_vector": "1/2⟨110⟩, 3.86 Å long", "line": "⟨110⟩", "glide_plane": "{001}", "core": "P core", "form": "5/7 ring (rings as seen along the line)", "defect": "O in place of P", "series": ["Substitutes for P, and its vacancy, at the Lomer edge dislocation (P core) in GaP, by defect", "O in place of P at the dislocations of GaP, by dislocation"], "definition": "The defect's energy in the perfect crystal less that at its best place found at the core, each over the same cell without it, so that a positive value means attraction. The defect is defined by the atoms added and removed, and may take any shape. The main value has the Fermi level at the middle of each method's own gap, and on each side the charge that HSE06 makes stable there, among those found. The cores' own bands keep their filling.", "cell": "A periodic cell of 560 atoms, 15.4 Å long along the line, has two straight dislocations of opposite sign. Each lies 19 Å from the nearest other, and the cell was strained to cancel its mean stress, except along the line. The two cores are chemically unlike, and can carry opposite charges, which shifts each one's electrostatic potential. One dislocation takes the defect.", "method": "Plane-wave PAW DFT in our DFT code, at 0 K, with no vibrations or spin–orbit coupling. Every run has a cutoff of 330 eV (the middle of its fade, and below the program's default for many elements) and Gaussian smearing of 0.01 eV. r²SCAN relaxed the structures, at its own lattice. The values in HSE06 and a dielectric-dependent r²SCAN hybrid (10.7% exact exchange, which is 1/ε∞ in r²SCAN) are single points on those. Each supercell's energy follows our DFT code's search for lower electronic states, magnetic ones included. The reference is a perfect supercell of 576 atoms with the same length along the line. Forces are under 0.02 eV/Å, at the k-point (¼, ¼, ¼). Charged cells have Kumagai and Oba's correction, with r²SCAN's static permittivity (a mean of 11.4), and the two cells are aligned by the potential at the atoms farthest from the cores. A charge counts only where our own test finds its carriers bound to the defect, and not spread through the cell or along a core. A carrier that only a hybrid's own relaxation would trap is missed.", "search": "At the core the learned potential PET-MAD made 57 relaxations, from unlike sites and from random leaps. At each charge of the main search another learned potential relaxed 37 starts. DFT relaxed 16 structures: the lowest of those and some sites picked for their strain or bonding, and at other charges its own lowest and some with a bond opened. The perfect crystal was searched likewise, with 12 in DFT.", "known_errors": "This kind of calculation missed its small check against measurements. In Si, r²SCAN binds neutral O 44% and neutral B 90% more strongly than measured, and neutral Au 53% more weakly, though measurements average over sites. A weaker check of sites, mostly against images of nitride alloys, passed with 9 of 10: in eight cases in GaN, AlN and diamond (four from one experiment) r²SCAN puts the solute on the observed side of the core, as its size alone would, and in GaN it picks the dislocation that gathers more Al, but not the one that gathers more Mg. Binding energies in other hosts, and the charge levels, are unchecked. In 15 repeats, a cell with 1.8 times the atoms changed r²SCAN's binding by 0.025 eV (3%) on average, and by up to 0.08 eV (20%) for a charged dopant in GaAs. In 5, a longer line changed it by 0.016 eV (1%) on average. In 29 random cases, two searches from different seeds, one twice as wide and neither with exchanges of atoms, gave main values within 0.05 eV in 25. For a vacancy and an interstitial in SiC they differed by 0.6 and 0.7 eV (19 and 66%). In 6 cases the energy at some charge differed by over 0.1 eV, so the other charges and the levels are less sure. On 67 bindings in 14 semiconductors, r²SCAN in VASP differed by 0.024 eV (2%) on average, and at most by 0.18 eV (43%), for Cu in InP. That leaves out five in which VASP ended in another spin state, and those in which it gave no value. In 58 tests of r²SCAN, PBEsol and RPBE on small cells, these settings gave forces within 0.5% of those at 600 eV with the default cores.", "doubts": ["A charged defect's binding here includes the electrostatic potential of a charged line, which depends on the distance to the other core, and in a real crystal on its screening.", "Some of these results are doubtful; see the notes after them."], "charge": {"at_the_core": -1, "in_the_perfect_crystal": 1}, "binding_energy_eV": {"r²SCAN": 1.78, "HSE06": 1.57, "dielectric-dependent r²SCAN hybrid": 1.77}, "agreement": "All find attraction. They span 0.21 eV, or 12% of their mean size.", "by_charge": {"+1": {"r²SCAN at the core": "4 Ga at 2.01–2.13 Å, 0.0 μB", "r²SCAN in the perfect crystal": "3 Ga at 2.02 Å, 0.0 μB", "binding_eV": {"r²SCAN": 1.44, "HSE06": 1.43}}, "0": {"r²SCAN at the core": "4 Ga at 2.00–2.11 Å, 1.0 μB", "r²SCAN in the perfect crystal": "3 Ga at 1.99 Å, 1.0 μB", "binding_eV": {"r²SCAN": 1.39}}, "−1": {"r²SCAN at the core": "3 Ga at 1.93–1.94 Å, 0.0 μB", "r²SCAN in the perfect crystal": "3 Ga at 1.91–2.09 Å, 0.0 μB", "binding_eV": {"r²SCAN": 2.18, "HSE06": 2.19}}, "−3": {"r²SCAN at the core": "leaves electrons in a band", "r²SCAN in the perfect crystal": "leaves electrons in a band"}}, "charge_levels": {"about": "Transitions between the charges that count, in eV above the perfect crystal's valence edge, so with no shallow, hydrogen-like ones. HSE06 has only the charges that r²SCAN makes stable in or near its gap, at the core or in the crystal. The core's are given only within the window in which the clean core stays neutral, as judged by the clean array's bands and by opening a bond to trap two carriers.", "r²SCAN": {"crystal's_gap": 1.85, "in_the_perfect_crystal": {"+1/0": 1.05, "0/−1": 1.2}, "window": [0.34, 1.14], "at_the_core": {"+1/−1": 0.75}, "binding_eV_with_the_Fermi_level_at_the_window's_ends": [1.44, 2.12]}, "HSE06": {"crystal's_gap": 2.23, "in_the_perfect_crystal": {"+1/0": 1.39, "0/−1": 1.48}, "window": [0.37, 1.59], "at_the_core": {"+1/−1": 1.05}, "binding_eV_with_the_Fermi_level_at_the_window's_ends": [1.43, 2.19]}}, "by_place": {"about": "r²SCAN's binding at each unlike place that it relaxed, with the charge +1 there and in the perfect crystal. It leaves out 2 where the defect didn't hold that charge or the other dislocation changed, which may be lower. ", "columns": ["x from the core's middle (Å)", "y", "the clean site's volume (% over the crystal's)", "nearest atoms", "binding (eV)"], "rows": [[0.0, 3.8, -10.9, "4 Ga at 2.01–2.13 Å", 1.44], [9.2, 0.8, 1.9, "3 Ga at 1.95–1.98 Å", 0.82], [-5.4, 0.9, 3.4, "3 Ga at 1.96–1.98 Å", 0.56], [2.9, -1.8, 11.5, "3 Ga at 1.98–2.02 Å", 0.13], [-10.0, -7.6, -0.1, "3 Ga at 2.00–2.02 Å", 0.11, "between the dislocations"]]}, "structures_in_r²SCAN": {"about": "Of the main states. Atoms are given in Å from the guest, with z along the line, and at the core y normal to {001}. The crystal's nearest neighbours are 2.36 Å apart. A Löwdin charge depends on its basis, and suits only a comparison of the two places.", "clean_core": {"period_ang": 3.86, "in_7.71_ang_of_line": {"rings_of_3_4_5_or_7_atoms": {"5": 4, "7": 4}, "atoms_without_their_four_usual_neighbours": {"P bonded to 3 Ga and 1 P": 4}}, "shortest_and_longest_bonds_ang": {"Ga–P": [2.26, 2.55], "P–P": [2.24, 2.24]}, "least_and_greatest_bond_angle_deg": [94, 128]}, "at_the_core": {"ang_from_the_core's_middle": 2.3, "side": "the extra half-plane's (compressed)", "clean_site's_Voronoi_volume_percent_over_the_crystal's": 0.9, "clean_site's_neighbours": {"Ga": 3, "P": 1}, "electron's_potential_energy_at_the_clean_site_over_the_far_atoms'_eV": -0.92, "nearest_atoms": "3 Ga at 1.93–1.94 Å", "ang_off_its_site": 0.81, "host_atoms_that_moved_over_0.3_bonds": 0, "Lowdin_charge_e": -0.68, "moment_added_to_the_cell_muB": 0.0, "charge_correction_eV": 0.06, "atoms": ["O 0.00 0.00 0.00", "Ga -0.77 -1.77 0.00", "Ga 0.20 0.96 1.68", "Ga 0.20 0.96 -1.68", "P 2.99 -0.44 0.00", "P -2.98 -0.70 0.00", "P -1.71 2.24 1.91", "P -1.71 2.24 -1.91", "P 1.89 2.47 1.84", "P 1.89 2.47 -1.84", "P -0.29 -3.30 1.85", "P -0.29 -3.30 -1.85", "P 0.78 -0.22 3.74", "P 0.78 -0.22 -3.74", "Ga -3.33 0.63 -1.93", "Ga -3.33 0.63 1.93", "Ga -1.82 3.57 0.00", "Ga 3.57 0.92 1.77", "Ga 3.57 0.92 -1.77"]}, "in_the_perfect_crystal": {"nearest_atoms": "3 Ga at 2.02 Å", "ang_off_its_site": 0.4, "host_atoms_that_moved_over_0.3_bonds": 0, "Lowdin_charge_e": -0.67, "moment_added_to_the_cell_muB": 0.0, "charge_correction_eV": 0.07, "atoms": ["O 0.00 0.00 0.00", "Ga -1.12 0.79 1.47", "Ga -0.14 -2.00 -0.23", "Ga 1.84 0.80 -0.23", "Ga -1.48 1.05 -2.58", "P -0.15 0.11 3.52", "P 0.94 -2.98 1.63", "P 3.13 0.11 1.63", "P -1.26 3.19 1.54", "P -3.42 0.12 1.54", "P 0.90 -2.92 -2.19", "P 3.05 0.12 -2.19", "P 1.97 3.19 -0.32", "P -2.35 -2.92 -0.32", "Ga -0.17 -2.24 3.57", "Ga 3.17 -2.24 1.64", "Ga 2.06 0.91 3.57", "P -1.30 3.32 -2.26", "P -3.56 0.12 -2.26", "P -0.17 0.12 -4.22"]}}, "notes_on_the_results": {"doubts": ["So whatever happens over about 5 Å from a core may owe more to the cell than to a lone dislocation."]}, "run_times": ["r²SCAN relaxation of the host alone in the dipole's cell, with a search for lower electronic states, in our DFT code (560 atoms): 37 s on one H200.", "a search of a defect's sites and shapes, with the learned potential PET-MAD, 2 runs (560 to 576 atoms): 287 to 393 s each on 16 vCPUs (AMD EPYC).", "r²SCAN relaxation of the defect in the dipole's cell, with a search for lower electronic states, in our DFT code, 16 runs (560 atoms): 40 to 136 s each on one H100.", "relaxations with a learned potential, and not DFT, 8 runs (560 to 576 atoms): 4 to 11 s each on one shared H100.", "r²SCAN relaxation of the host after the guest has left, in the dipole's cell, with a search for lower electronic states, in our DFT code (560 atoms): 49 s on one H100.", "HSE06 single point of the defect in the dipole's cell, with a search for lower electronic states, in our DFT code, 2 runs (560 atoms): 91 to 93 s each on one H100.", "HSE06 single point of the host alone in the dipole's cell, with a search for lower electronic states, in our DFT code (560 atoms): 84 s on one H200.", "r²SCAN relaxation of carriers that the clean core traps, in the dipole's cell, with a search for lower electronic states, in our DFT code, 2 runs (560 atoms): 68 to 69 s each on one H200.", "dielectric-dependent r²SCAN hybrid single point of the defect in the dipole's cell, with a search for lower electronic states, in our DFT code (560 atoms): 115 s on one H100.", "dielectric-dependent r²SCAN hybrid single point of the host alone in the dipole's cell, with a search for lower electronic states, in our DFT code (560 atoms): 104 s on one H200.", "r²SCAN relaxation of the host alone in the perfect supercell, with a search for lower electronic states, in our DFT code (576 atoms): 35 s on one H200.", "r²SCAN relaxation of the defect in the perfect supercell, with a search for lower electronic states, in our DFT code, 12 runs (576 atoms): 41 to 104 s each on one H100.", "HSE06 single point of the defect in the perfect supercell, with a search for lower electronic states, in our DFT code, 3 runs (576 atoms): 100 to 103 s each on one H100.", "HSE06 single point of the host alone in the perfect supercell, with a search for lower electronic states, in our DFT code (576 atoms): 79 s on one H200.", "dielectric-dependent r²SCAN hybrid single point of the defect in the perfect supercell, with a search for lower electronic states, in our DFT code (576 atoms): 123 s on one H100.", "dielectric-dependent r²SCAN hybrid single point of the host alone in the perfect supercell, with a search for lower electronic states, in our DFT code (576 atoms): 112 s on one H200."]}